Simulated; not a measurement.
{"formula": "Sr2GeO4", "space_group": "Pna2_1", "property": "Raman spectrum", "method": {"name": "harmonic modes at Γ, from force constants, Born charges and Raman tensors by perturbation theory in r²SCAN, with Placzek's formula for a powder's areas at 532 nm and 300 K, off resonance", "program": "The DFT code, with our own scripts for the modes, their symmetries and their areas", "known_error": "In our tests on 40 insulators, half of 110 measured Raman lines were met within 1.4%, and nine in ten within 7%; the line of largest area was the one that is measured strongest in 8 of 10 crystals (whose spectra we took from memory), and no efficiency was set against a measured one."}, "notes": ["Strongest means of largest area. Widths aren't calculated, and a narrow line may stand taller.", "Only a few kinds of bond are examined in naming a mode's motion, so it may also stretch others.", "Stability away from Γ wasn't calculated.", "The remaining notes are on the crystal's structure and ground state.", "The gap in r²SCAN is typically 20 to 30% too narrow, by our tests."], "structure": {"cell": {"a": 14.306, "b": 5.877, "c": 9.936}, "sites": [["Sr", "4a", 0.0442, 0.2237, 0], ["Sr", "4a", 0.1209, 0.203, 0.3672], ["Sr", "4a", 0.1286, 0.728, 0.7721], ["Sr", "4a", 0.2035, 0.7088, 0.142], ["Ge", "4a", 0.0207, 0.2723, 0.6536], ["Ge", "4a", 0.2355, 0.7188, 0.486], ["O", "4a", 0.005, 0.0458, 0.7651], ["O", "4a", 0.0301, 0.4782, 0.2221], ["O", "4a", 0.0433, 0.7865, 0.0051], ["O", "4a", 0.1232, 0.82, 0.5186], ["O", "4a", 0.1364, 0.3313, 0.6134], ["O", "4a", 0.2025, 0.1444, 0.135], ["O", "4a", 0.2038, 0.4652, 0.9305], ["O", "4a", 0.2478, 0.5074, 0.3624]], "relaxed_in": "r²SCAN", "starting_structure": "a calculated one from the Materials Project"}, "values": {"lines_allowed_by_symmetry": 165, "strongest_line_cm-1": 769, "strongest_line_percent_of_area": 18, "strongest_line_efficiency_1e-9_per_cm_per_sr": 46, "total_efficiency_1e-9_per_cm_per_sr": 250, "lines": [{"frequency_cm-1": 55, "symmetry": "B2", "area_percent_of_strongest": "<1", "kinetic_energy_and_motion": "Sr 71%, O 25%"}, {"frequency_cm-1": 56, "symmetry": "B1", "area_percent_of_strongest": "<1", "kinetic_energy_and_motion": "Sr 72%, O 21%"}, {"frequency_cm-1": 58, "symmetry": "A2", "area_percent_of_strongest": "<1", "kinetic_energy_and_motion": "Sr 64%, O 19%, Ge 17%"}, {"frequency_cm-1": 60, "symmetry": "A1", "area_percent_of_strongest": 9, "kinetic_energy_and_motion": "Sr 56%, O 23%, Ge 21%"}, {"frequency_cm-1": 64, "symmetry": "B1", "area_percent_of_strongest": "<1", "kinetic_energy_and_motion": "Sr 60%, O 27%"}, {"frequency_cm-1": 67, "symmetry": "B2", "area_percent_of_strongest": "<1", "kinetic_energy_and_motion": "Sr 55%, O 24%, Ge 20%"}, {"frequency_cm-1": 68, "symmetry": "A1", "area_percent_of_strongest": "<1", "kinetic_energy_and_motion": "Sr 55%, Ge 25%, O 20%"}, {"frequency_cm-1": 74, "symmetry": "A2", "area_percent_of_strongest": "<1", "kinetic_energy_and_motion": "Sr 70%, O 15%"}, {"frequency_cm-1": 76, "symmetry": "B1", "area_percent_of_strongest": 1, "kinetic_energy_and_motion": "Sr 56%, O 33%"}, {"frequency_cm-1": 79, "symmetry": "A1", "area_percent_of_strongest": 11, "kinetic_energy_and_motion": "Sr 66%, O 29%"}, {"frequency_cm-1": 81, "symmetry": "A2", "area_percent_of_strongest": 1, "kinetic_energy_and_motion": "Sr 54%, O 25%, Ge 21%"}, {"frequency_cm-1": 83, "symmetry": "B1", "area_percent_of_strongest": "<1", "kinetic_energy_and_motion": "Sr 67%, O 20%"}, {"frequency_cm-1": 89, "symmetry": "A1", "area_percent_of_strongest": 16, "kinetic_energy_and_motion": "Sr 59%, O 25%, Ge 16%"}, {"frequency_cm-1": 93, "symmetry": "A1", "area_percent_of_strongest": 3, "kinetic_energy_and_motion": "Sr 62%, O 20%, Ge 18%"}, {"frequency_cm-1": 94, "symmetry": "A1", "area_percent_of_strongest": 8, "kinetic_energy_and_motion": "Sr 84%"}, {"frequency_cm-1": 95, "symmetry": "A2", "area_percent_of_strongest": "<1", "kinetic_energy_and_motion": "Sr 85%"}, {"frequency_cm-1": 95, "symmetry": "B2", "area_percent_of_strongest": "<1", "kinetic_energy_and_motion": "Sr 74%, O 23%"}, {"frequency_cm-1": 99, "symmetry": "B1", "area_percent_of_strongest": "<1", "kinetic_energy_and_motion": "Sr 78%"}, {"frequency_cm-1": 100, "symmetry": "B2", "area_percent_of_strongest": 1, "kinetic_energy_and_motion": "Sr 59%, O 22%, Ge 19%"}, {"frequency_cm-1": 102, "symmetry": "A2", "area_percent_of_strongest": 1, "kinetic_energy_and_motion": "Sr 65%, O 20%, Ge 15%"}, {"frequency_cm-1": 105, "symmetry": "A2", "area_percent_of_strongest": 3, "kinetic_energy_and_motion": "Sr 68%, O 22%"}, {"frequency_cm-1": 111, "symmetry": "B1", "area_percent_of_strongest": "<1", "kinetic_energy_and_motion": "Sr 76%"}, {"frequency_cm-1": 111, "symmetry": "A2", "area_percent_of_strongest": "<1", "kinetic_energy_and_motion": "Sr 72%, O 21%"}, {"frequency_cm-1": 111, "symmetry": "B2", "area_percent_of_strongest": "<1", "kinetic_energy_and_motion": "Sr 56%, O 28%, Ge 16%"}, {"frequency_cm-1": 113, "symmetry": "A1", "area_percent_of_strongest": 6, "kinetic_energy_and_motion": "Sr 66%, Ge 19%"}, {"frequency_cm-1": 116, "symmetry": "B2", "area_percent_of_strongest": "<1", "kinetic_energy_and_motion": "Sr 61%, O 29%"}, {"frequency_cm-1": 120, "symmetry": "B1", "area_percent_of_strongest": "<1", "kinetic_energy_and_motion": "Sr 64%, O 23%"}, {"frequency_cm-1": 121, "symmetry": "A2", "area_percent_of_strongest": 1, "kinetic_energy_and_motion": "Sr 78%"}, {"frequency_cm-1": 122, "symmetry": "B2", "area_percent_of_strongest": "<1", "kinetic_energy_and_motion": "Sr 78%"}, {"frequency_cm-1": 123, "symmetry": "A2", "area_percent_of_strongest": "<1", "kinetic_energy_and_motion": "Sr 70%, O 20%"}, {"frequency_cm-1": 128, "symmetry": "A1", "area_percent_of_strongest": 4, "kinetic_energy_and_motion": "Sr 66%, Ge 20%"}, {"frequency_cm-1": 129, "symmetry": "B1", "area_percent_of_strongest": "<1", "kinetic_energy_and_motion": "Sr 83%"}, {"frequency_cm-1": 131, "symmetry": "A1", "area_percent_of_strongest": 2, "kinetic_energy_and_motion": "Sr 62%, O 24%"}, {"frequency_cm-1": 132, "symmetry": "B2", "area_percent_of_strongest": 1, "kinetic_energy_and_motion": "Sr 79%"}, {"frequency_cm-1": 134, "symmetry": "A2", "area_percent_of_strongest": "<1", "kinetic_energy_and_motion": "Sr 75%"}, {"frequency_cm-1": 138, "symmetry": "B1", "area_percent_of_strongest": "<1", "kinetic_energy_and_motion": "Sr 83%"}, {"frequency_cm-1": 141, "symmetry": "B1", "area_percent_of_strongest": "<1", "kinetic_energy_and_motion": "Sr 59%, Ge 21%, O 20%"}, {"frequency_cm-1": 141, "symmetry": "A2", "area_percent_of_strongest": "<1", "kinetic_energy_and_motion": "Sr 50%, O 28%, Ge 22%"}, {"frequency_cm-1": 142, "symmetry": "A1", "area_percent_of_strongest": "<1", "kinetic_energy_and_motion": "Sr 89%"}, {"frequency_cm-1": 143, "symmetry": "B2", "area_percent_of_strongest": "<1", "kinetic_energy_and_motion": "Sr 69%, O 24%"}, {"frequency_cm-1": 146, "symmetry": "A1", "area_percent_of_strongest": 5, "kinetic_energy_and_motion": "Sr 56%, O 39%"}, {"frequency_cm-1": 146, "symmetry": "A2", "area_percent_of_strongest": 1, "kinetic_energy_and_motion": "Sr 57%, O 28%"}, {"frequency_cm-1": 147, "symmetry": "B2", "area_percent_of_strongest": 2, "kinetic_energy_and_motion": "Sr 92%"}, {"frequency_cm-1": 152, "symmetry": "A1", "area_percent_of_strongest": 3, "kinetic_energy_and_motion": "Sr 55%, O 33%"}, {"frequency_cm-1": 153, "symmetry": "B1", "area_percent_of_strongest": "<1", "kinetic_energy_and_motion": "Sr 54%, O 40%"}, {"frequency_cm-1": 153, "symmetry": "B2", "area_percent_of_strongest": 2, "kinetic_energy_and_motion": "Sr 56%, O 30%"}, {"frequency_cm-1": 154, "symmetry": "A1", "area_percent_of_strongest": 5, "kinetic_energy_and_motion": "O 46%, Sr 43%"}, {"frequency_cm-1": 155, "symmetry": "A2", "area_percent_of_strongest": "<1", "kinetic_energy_and_motion": "Sr 51%, O 30%, Ge 19%"}, {"frequency_cm-1": 156, "symmetry": "B2", "area_percent_of_strongest": "<1", "kinetic_energy_and_motion": "O 54%, Sr 36%"}, {"frequency_cm-1": 161, "symmetry": "B2", "area_percent_of_strongest": "<1", "kinetic_energy_and_motion": "Sr 68%, O 20%"}, {"frequency_cm-1": 162, "symmetry": "B1", "area_percent_of_strongest": "<1", "kinetic_energy_and_motion": "O 43%, Sr 41%, Ge 16%"}, {"frequency_cm-1": 164, "symmetry": "A2", "area_percent_of_strongest": "<1", "kinetic_energy_and_motion": "Sr 41%, O 38%, Ge 20%"}, {"frequency_cm-1": 164, "symmetry": "A1", "area_percent_of_strongest": 1, "kinetic_energy_and_motion": "Sr 52%, O 28%, Ge 20%"}, {"frequency_cm-1": 165, "symmetry": "B1", "area_percent_of_strongest": "<1", "kinetic_energy_and_motion": "Sr 46%, O 29%, Ge 24%"}, {"frequency_cm-1": 171, "symmetry": "B1", "area_percent_of_strongest": "<1", "kinetic_energy_and_motion": "O 39%, Sr 35%, Ge 25%"}, {"frequency_cm-1": 171, "symmetry": "B2", "area_percent_of_strongest": "<1", "kinetic_energy_and_motion": "O 38%, Ge 32%, Sr 30%"}, {"frequency_cm-1": 174, "symmetry": "A2", "area_percent_of_strongest": "<1", "kinetic_energy_and_motion": "O 43%, Sr 39%, Ge 18%"}, {"frequency_cm-1": 177, "symmetry": "B1", "area_percent_of_strongest": 1, "kinetic_energy_and_motion": "O 45%, Sr 41%"}, {"frequency_cm-1": 178, "symmetry": "B2", "area_percent_of_strongest": "<1", "kinetic_energy_and_motion": "Sr 48%, O 36%, Ge 16%"}, {"frequency_cm-1": 181, "symmetry": "A1", "area_percent_of_strongest": "<1", "kinetic_energy_and_motion": "Sr 55%, O 29%, Ge 15%"}, {"frequency_cm-1": 183, "symmetry": "B1", "area_percent_of_strongest": "<1", "kinetic_energy_and_motion": "Ge 35%, Sr 34%, O 31%"}, {"frequency_cm-1": 184, "symmetry": "B2", "area_percent_of_strongest": "<1", "kinetic_energy_and_motion": "O 44%, Sr 30%, Ge 27%"}, {"frequency_cm-1": 186, "symmetry": "A2", "area_percent_of_strongest": "<1", "kinetic_energy_and_motion": "Sr 41%, O 37%, Ge 22%"}, {"frequency_cm-1": 187, "symmetry": "A1", "area_percent_of_strongest": 3, "kinetic_energy_and_motion": "O 49%, Sr 31%, Ge 20%"}, {"frequency_cm-1": 187, "symmetry": "B2", "area_percent_of_strongest": "<1", "kinetic_energy_and_motion": "O 41%, Ge 33%, Sr 26%"}, {"frequency_cm-1": 189, "symmetry": "B1", "area_percent_of_strongest": 2, "kinetic_energy_and_motion": "Sr 39%, O 31%, Ge 30%"}, {"frequency_cm-1": 191, "symmetry": "A2", "area_percent_of_strongest": "<1", "kinetic_energy_and_motion": "O 34%, Ge 34%, Sr 32%"}, {"frequency_cm-1": 194, "symmetry": "A1", "area_percent_of_strongest": 5, "kinetic_energy_and_motion": "O 59%, Sr 30%"}, {"frequency_cm-1": 194, "symmetry": "A2", "area_percent_of_strongest": "<1", "kinetic_energy_and_motion": "Sr 46%, O 30%, Ge 23%"}, {"frequency_cm-1": 197, "symmetry": "B2", "area_percent_of_strongest": 4, "kinetic_energy_and_motion": "Sr 43%, O 30%, Ge 27%"}, {"frequency_cm-1": 199, "symmetry": "B1", "area_percent_of_strongest": 1, "kinetic_energy_and_motion": "O 48%, Ge 30%, Sr 22%"}, {"frequency_cm-1": 201, "symmetry": "A2", "area_percent_of_strongest": 4, "kinetic_energy_and_motion": "O 73%, Ge 15%; turns GeO₄ groups"}, {"frequency_cm-1": 201, "symmetry": "A1", "area_percent_of_strongest": 6, "kinetic_energy_and_motion": "O 55%, Sr 35%"}, {"frequency_cm-1": 203, "symmetry": "B2", "area_percent_of_strongest": 1, "kinetic_energy_and_motion": "O 57%, Sr 27%, Ge 16%"}, {"frequency_cm-1": 204, "symmetry": "A2", "area_percent_of_strongest": "<1", "kinetic_energy_and_motion": "O 60%, Sr 29%"}, {"frequency_cm-1": 204, "symmetry": "A1", "area_percent_of_strongest": 2, "kinetic_energy_and_motion": "O 40%, Sr 35%, Ge 25%"}, {"frequency_cm-1": 207, "symmetry": "B1", "area_percent_of_strongest": 2, "kinetic_energy_and_motion": "Sr 55%, Ge 23%, O 22%"}, {"frequency_cm-1": 207, "symmetry": "A2", "area_percent_of_strongest": "<1", "kinetic_energy_and_motion": "O 45%, Sr 39%, Ge 17%"}, {"frequency_cm-1": 212, "symmetry": "A1", "area_percent_of_strongest": 2, "kinetic_energy_and_motion": "O 66%, Sr 24%; turns GeO₄ groups"}, {"frequency_cm-1": 213, "symmetry": "B2", "area_percent_of_strongest": "<1", "kinetic_energy_and_motion": "Sr 40%, Ge 37%, O 23%"}, {"frequency_cm-1": 214, "symmetry": "B1", "area_percent_of_strongest": "<1", "kinetic_energy_and_motion": "O 81%, Sr 17%; turns GeO₄ groups"}, {"frequency_cm-1": 215, "symmetry": "A1", "area_percent_of_strongest": 1, "kinetic_energy_and_motion": "O 65%, Sr 28%; turns GeO₄ groups"}, {"frequency_cm-1": 216, "symmetry": "B2", "area_percent_of_strongest": "<1", "kinetic_energy_and_motion": "O 74%; turns GeO₄ groups"}, {"frequency_cm-1": 218, "symmetry": "A2", "area_percent_of_strongest": 1, "kinetic_energy_and_motion": "O 54%, Sr 24%, Ge 22%"}, {"frequency_cm-1": 220, "symmetry": "B1", "area_percent_of_strongest": "<1", "kinetic_energy_and_motion": "O 64%, Sr 18%, Ge 18%"}, {"frequency_cm-1": 223, "symmetry": "A2", "area_percent_of_strongest": "<1", "kinetic_energy_and_motion": "O 84%; turns GeO₄ groups"}, {"frequency_cm-1": 226, "symmetry": "A1", "area_percent_of_strongest": 4, "kinetic_energy_and_motion": "O 66%, Ge 20%"}, {"frequency_cm-1": 227, "symmetry": "B2", "area_percent_of_strongest": 9, "kinetic_energy_and_motion": "O 86%; turns GeO₄ groups"}, {"frequency_cm-1": 227, "symmetry": "B1", "area_percent_of_strongest": "<1", "kinetic_energy_and_motion": "O 86%; turns GeO₄ groups"}, {"frequency_cm-1": 237, "symmetry": "A1", "area_percent_of_strongest": 5, "kinetic_energy_and_motion": "O 92%; turns GeO₄ groups"}, {"frequency_cm-1": 247, "symmetry": "B1", "area_percent_of_strongest": "<1", "kinetic_energy_and_motion": "O 82%; turns GeO₄ groups"}, {"frequency_cm-1": 250, "symmetry": "B2", "area_percent_of_strongest": "<1", "kinetic_energy_and_motion": "O 93%; turns GeO₄ groups"}, {"frequency_cm-1": 254, "symmetry": "A2", "area_percent_of_strongest": 2, "kinetic_energy_and_motion": "O 84%; turns GeO₄ groups"}, {"frequency_cm-1": 295, "symmetry": "B2", "area_percent_of_strongest": "<1", "kinetic_energy_and_motion": "O 90%; bends GeO₄ groups"}, {"frequency_cm-1": 297, "symmetry": "A1", "area_percent_of_strongest": 6, "kinetic_energy_and_motion": "O 90%; bends GeO₄ groups"}, {"frequency_cm-1": 302, "symmetry": "A2", "area_percent_of_strongest": 2, "kinetic_energy_and_motion": "O 95%; bends GeO₄ groups"}, {"frequency_cm-1": 306, "symmetry": "B1", "area_percent_of_strongest": 2, "kinetic_energy_and_motion": "O 88%; bends GeO₄ groups"}, {"frequency_cm-1": 306, "symmetry": "A2", "area_percent_of_strongest": "<1", "kinetic_energy_and_motion": "O 93%; bends GeO₄ groups"}, {"frequency_cm-1": 308, "symmetry": "A1", "area_percent_of_strongest": 11, "kinetic_energy_and_motion": "O 94%; bends GeO₄ groups"}, {"frequency_cm-1": 313, "symmetry": "B2", "area_percent_of_strongest": "<1", "kinetic_energy_and_motion": "O 96%; bends GeO₄ groups"}, {"frequency_cm-1": 315, "symmetry": "B1", "area_percent_of_strongest": "<1", "kinetic_energy_and_motion": "O 97%; bends GeO₄ groups"}, {"frequency_cm-1": 325, "symmetry": "A1", "area_percent_of_strongest": 4, "kinetic_energy_and_motion": "O 92%; bends GeO₄ groups"}, {"frequency_cm-1": 335, "symmetry": "B2", "area_percent_of_strongest": "<1", "kinetic_energy_and_motion": "O 86%; bends GeO₄ groups"}, {"frequency_cm-1": 335, "symmetry": "B1", "area_percent_of_strongest": 2, "kinetic_energy_and_motion": "O 82%, Ge 16%; bends GeO₄ groups"}, {"frequency_cm-1": 336, "symmetry": "A2", "area_percent_of_strongest": 6, "kinetic_energy_and_motion": "O 97%; bends GeO₄ groups"}, {"frequency_cm-1": 337, "symmetry": "B1", "area_percent_of_strongest": 6, "kinetic_energy_and_motion": "O 85%; bends GeO₄ groups"}, {"frequency_cm-1": 340, "symmetry": "A1", "area_percent_of_strongest": "<1", "kinetic_energy_and_motion": "O 81%, Ge 19%; bends GeO₄ groups"}, {"frequency_cm-1": 347, "symmetry": "B2", "area_percent_of_strongest": "<1", "kinetic_energy_and_motion": "O 91%; bends GeO₄ groups"}, {"frequency_cm-1": 350, "symmetry": "A2", "area_percent_of_strongest": 1, "kinetic_energy_and_motion": "O 80%, Ge 19%; bends GeO₄ groups"}, {"frequency_cm-1": 352, "symmetry": "B2", "area_percent_of_strongest": 1, "kinetic_energy_and_motion": "O 68%, Ge 31%; bends GeO₄ groups"}, {"frequency_cm-1": 354, "symmetry": "A2", "area_percent_of_strongest": "<1", "kinetic_energy_and_motion": "O 70%, Ge 29%; bends GeO₄ groups"}, {"frequency_cm-1": 356, "symmetry": "A1", "area_percent_of_strongest": 2, "kinetic_energy_and_motion": "O 74%, Ge 25%; bends GeO₄ groups"}, {"frequency_cm-1": 357, "symmetry": "B1", "area_percent_of_strongest": "<1", "kinetic_energy_and_motion": "O 78%, Ge 21%; bends GeO₄ groups"}, {"frequency_cm-1": 360, "symmetry": "A2", "area_percent_of_strongest": "<1", "kinetic_energy_and_motion": "O 83%, Ge 15%; bends GeO₄ groups"}, {"frequency_cm-1": 363, "symmetry": "A1", "area_percent_of_strongest": 15, "kinetic_energy_and_motion": "O 76%, Ge 22%; bends GeO₄ groups"}, {"frequency_cm-1": 369, "symmetry": "B1", "area_percent_of_strongest": "<1", "kinetic_energy_and_motion": "O 82%, Ge 16%; bends GeO₄ groups"}, {"frequency_cm-1": 371, "symmetry": "B2", "area_percent_of_strongest": 5, "kinetic_energy_and_motion": "O 80%, Ge 18%; bends GeO₄ groups"}, {"frequency_cm-1": 375, "symmetry": "A2", "area_percent_of_strongest": "<1", "kinetic_energy_and_motion": "O 83%; bends GeO₄ groups"}, {"frequency_cm-1": 379, "symmetry": "B2", "area_percent_of_strongest": 5, "kinetic_energy_and_motion": "O 85%; bends GeO₄ groups"}, {"frequency_cm-1": 380, "symmetry": "A1", "area_percent_of_strongest": 2, "kinetic_energy_and_motion": "O 81%, Ge 19%; bends GeO₄ groups"}, {"frequency_cm-1": 385, "symmetry": "A1", "area_percent_of_strongest": "<1", "kinetic_energy_and_motion": "O 85%; bends GeO₄ groups"}, {"frequency_cm-1": 395, "symmetry": "B1", "area_percent_of_strongest": "<1", "kinetic_energy_and_motion": "O 87%; bends GeO₄ groups"}, {"frequency_cm-1": 397, "symmetry": "B1", "area_percent_of_strongest": 1, "kinetic_energy_and_motion": "O 83%; bends GeO₄ groups"}, {"frequency_cm-1": 397, "symmetry": "A1", "area_percent_of_strongest": 5, "kinetic_energy_and_motion": "O 77%, Ge 19%; bends GeO₄ groups"}, {"frequency_cm-1": 398, "symmetry": "B2", "area_percent_of_strongest": 3, "kinetic_energy_and_motion": "O 87%; bends GeO₄ groups"}, {"frequency_cm-1": 399, "symmetry": "A2", "area_percent_of_strongest": "<1", "kinetic_energy_and_motion": "O 85%; bends GeO₄ groups"}, {"frequency_cm-1": 407, "symmetry": "A1", "area_percent_of_strongest": 1, "kinetic_energy_and_motion": "O 84%; bends GeO₄ groups"}, {"frequency_cm-1": 413, "symmetry": "B2", "area_percent_of_strongest": 3, "kinetic_energy_and_motion": "O 88%; bends GeO₄ groups"}, {"frequency_cm-1": 414, "symmetry": "A2", "area_percent_of_strongest": 3, "kinetic_energy_and_motion": "O 89%; bends GeO₄ groups"}, {"frequency_cm-1": 418, "symmetry": "B1", "area_percent_of_strongest": 2, "kinetic_energy_and_motion": "O 82%; bends GeO₄ groups"}, {"frequency_cm-1": 423, "symmetry": "B1", "area_percent_of_strongest": "<1", "kinetic_energy_and_motion": "O 89%; bends GeO₄ groups"}, {"frequency_cm-1": 428, "symmetry": "B2", "area_percent_of_strongest": "<1", "kinetic_energy_and_motion": "O 88%; bends GeO₄ groups"}, {"frequency_cm-1": 433, "symmetry": "A2", "area_percent_of_strongest": "<1", "kinetic_energy_and_motion": "O 89%; bends GeO₄ groups"}, {"frequency_cm-1": 668, "symmetry": "A1", "area_percent_of_strongest": 10, "kinetic_energy_and_motion": "O 84%, Ge 16%; stretches Ge–O antisymmetrically"}, {"frequency_cm-1": 668, "symmetry": "B2", "area_percent_of_strongest": 3, "kinetic_energy_and_motion": "O 84%, Ge 16%; stretches Ge–O antisymmetrically"}, {"frequency_cm-1": 678, "symmetry": "A2", "area_percent_of_strongest": 3, "kinetic_energy_and_motion": "O 83%, Ge 17%; stretches Ge–O antisymmetrically"}, {"frequency_cm-1": 678, "symmetry": "B1", "area_percent_of_strongest": 10, "kinetic_energy_and_motion": "O 84%, Ge 16%; stretches Ge–O antisymmetrically"}, {"frequency_cm-1": 692, "symmetry": "A1", "area_percent_of_strongest": 1, "kinetic_energy_and_motion": "O 83%, Ge 17%; stretches Ge–O antisymmetrically"}, {"frequency_cm-1": 699, "symmetry": "B2", "area_percent_of_strongest": 10, "kinetic_energy_and_motion": "O 83%, Ge 17%; stretches Ge–O antisymmetrically"}, {"frequency_cm-1": 700, "symmetry": "A2", "area_percent_of_strongest": "<1", "kinetic_energy_and_motion": "O 84%, Ge 15%; stretches Ge–O antisymmetrically"}, {"frequency_cm-1": 703, "symmetry": "A1", "area_percent_of_strongest": 3, "kinetic_energy_and_motion": "O 85%, Ge 15%; stretches Ge–O antisymmetrically"}, {"frequency_cm-1": 704, "symmetry": "B1", "area_percent_of_strongest": "<1", "kinetic_energy_and_motion": "O 84%, Ge 16%; stretches Ge–O antisymmetrically"}, {"frequency_cm-1": 706, "symmetry": "B2", "area_percent_of_strongest": "<1", "kinetic_energy_and_motion": "O 83%, Ge 17%; stretches Ge–O antisymmetrically"}, {"frequency_cm-1": 706, "symmetry": "A2", "area_percent_of_strongest": 1, "kinetic_energy_and_motion": "O 83%, Ge 17%; stretches Ge–O antisymmetrically"}, {"frequency_cm-1": 707, "symmetry": "A1", "area_percent_of_strongest": 4, "kinetic_energy_and_motion": "O 83%, Ge 17%; stretches Ge–O antisymmetrically"}, {"frequency_cm-1": 714, "symmetry": "B1", "area_percent_of_strongest": "<1", "kinetic_energy_and_motion": "O 83%, Ge 16%; stretches Ge–O antisymmetrically"}, {"frequency_cm-1": 721, "symmetry": "A2", "area_percent_of_strongest": 3, "kinetic_energy_and_motion": "O 82%, Ge 18%; stretches Ge–O antisymmetrically"}, {"frequency_cm-1": 723, "symmetry": "B1", "area_percent_of_strongest": 4, "kinetic_energy_and_motion": "O 85%, Ge 15%; stretches Ge–O antisymmetrically"}, {"frequency_cm-1": 730, "symmetry": "B2", "area_percent_of_strongest": 6, "kinetic_energy_and_motion": "O 84%, Ge 15%; stretches Ge–O antisymmetrically"}, {"frequency_cm-1": 738, "symmetry": "A1", "area_percent_of_strongest": 22, "kinetic_energy_and_motion": "O 88%; stretches Ge–O"}, {"frequency_cm-1": 745, "symmetry": "B2", "area_percent_of_strongest": "<1", "kinetic_energy_and_motion": "O 92%; stretches Ge–O"}, {"frequency_cm-1": 758, "symmetry": "A2", "area_percent_of_strongest": 1, "kinetic_energy_and_motion": "O 90%; stretches Ge–O"}, {"frequency_cm-1": 758, "symmetry": "A1", "area_percent_of_strongest": 37, "kinetic_energy_and_motion": "O 85%; stretches Ge–O antisymmetrically"}, {"frequency_cm-1": 759, "symmetry": "B1", "area_percent_of_strongest": 16, "kinetic_energy_and_motion": "O 80%, Ge 19%; stretches Ge–O antisymmetrically"}, {"frequency_cm-1": 762, "symmetry": "A2", "area_percent_of_strongest": "<1", "kinetic_energy_and_motion": "O 85%, Ge 15%; stretches Ge–O antisymmetrically"}, {"frequency_cm-1": 764, "symmetry": "B1", "area_percent_of_strongest": 11, "kinetic_energy_and_motion": "O 98%; stretches Ge–O"}, {"frequency_cm-1": 768, "symmetry": "B2", "area_percent_of_strongest": 28, "kinetic_energy_and_motion": "O 94%; stretches Ge–O"}, {"frequency_cm-1": 769, "symmetry": "A1", "area_percent_of_strongest": 100, "kinetic_energy_and_motion": "O 95%; stretches Ge–O"}, {"frequency_cm-1": 771, "symmetry": "A2", "area_percent_of_strongest": "<1", "kinetic_energy_and_motion": "O 96%; stretches Ge–O"}, {"frequency_cm-1": 777, "symmetry": "B2", "area_percent_of_strongest": 8, "kinetic_energy_and_motion": "O 85%; stretches Ge–O antisymmetrically"}, {"frequency_cm-1": 779, "symmetry": "B1", "area_percent_of_strongest": 5, "kinetic_energy_and_motion": "O 84%, Ge 16%; stretches Ge–O antisymmetrically"}, {"frequency_cm-1": 780, "symmetry": "B1", "area_percent_of_strongest": 2, "kinetic_energy_and_motion": "O 94%; stretches Ge–O"}, {"frequency_cm-1": 785, "symmetry": "A1", "area_percent_of_strongest": 3, "kinetic_energy_and_motion": "O 92%; stretches Ge–O"}, {"frequency_cm-1": 806, "symmetry": "B2", "area_percent_of_strongest": "<1", "kinetic_energy_and_motion": "O 86%; stretches Ge–O"}, {"frequency_cm-1": 806, "symmetry": "A2", "area_percent_of_strongest": 2, "kinetic_energy_and_motion": "O 86%; stretches Ge–O"}], "optical_modes_by_where_symmetry_allows_them": {"Raman": "42A2", "Raman and infrared": "41A1 + 41B1 + 41B2"}, "mean_electronic_permittivity": 3.23}, "ground_state": {"method": "r²SCAN", "program": "dft", "energy_above_hull_meV_per_atom": 0, "magnetic_order": "none"}, "notes_on_the_results": {"notes": ["A spectrum might not resolve the strongest and the lines at 767.7 and 770.8 cm⁻¹. As one line, they would have an efficiency of 58.4 × 10⁻⁹ per cm and steradian, but only vibrations that symmetry makes equal count as one line here.", "In the vibration at 769 cm⁻¹, with the largest move of an atom taken as 0.1 Å, the first-order changes of length include +0.01 to +0.11 Å for Ge–O (1.74 to 1.78 Å long, and changing most at 1.75) and −0.08 to +0.01 Å for Sr–O (2.42 to 2.82 Å long, and changing most at 2.53).", "For the three strongest lines, the sites with at least 15% of the kinetic energy are: O1 (52%) in the A1 line at 769 cm⁻¹; O4 (35%), O5 (27%) and O1 (15%) in the A1 line at 758 cm⁻¹; O4 (38%) and O5 (29%) in the B2 line at 768 cm⁻¹. An element's sites are numbered in the structure's order.", "Polar modes are given at their transverse frequencies, with only the Raman area that is scattered within about 15 cm⁻¹ of those. Their longitudinal and oblique waves scatter at other frequencies, up to 819 cm⁻¹, and are left out of the lines, the total and the shares."]}, "run_times": {"this_property": ["r²SCAN DFPT Γ-point phonons, permittivity and Born charges with their ground state (56 atoms, 12 k-points, further k-points of its own for the field's response): 6.8 min on 16 vCPUs (AMD EPYC).", "r²SCAN DFPT Raman tensors and χ⁽²⁾ with their ground state (56 atoms, 4 k-points, 24-point k-mesh for the density and further k-points of its own for the field's response): 6.7 min on 16 vCPUs (Intel Xeon).", "Together these used 3.6 vCPU-hours."]}}